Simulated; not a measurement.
{"formula": "Te2O5", "space_group": "P2_1", "property": "point defect", "of": {"defect": "F on O's site", "site": ["O", "2a", 0.1223, 0.3467, 0.4885]}, "method": {"name": "r²SCAN supercell at one k-point, searched from several starting structures in PBEsol, corrected for its size, and set against HSE06's band edges", "program": "VASP 6.6.1, with our DFT code for the band edges and the permittivity, and pydefect 0.10.1 for the correction", "known_error": "Twenty donors' levels were 0.15 eV from measured ones on average, but the seven deeper than 0.1 eV were 0.4 off and the worst 1.4; formation energies were 0.5 eV off for Schottky and Frenkel pairs, nearly all in halides, and a like calculation of neutral oxygen vacancies was 0.8 eV off."}, "notes": ["Charges from +1 to −1 were calculated, in a supercell of 56 atoms whose images lie 9.5 Å apart. There, at one mean-value k-point, away from Γ, VASP relaxed eleven defect structures with PBEsol, and then, with r²SCAN, the best at each charge that the defect held. A relaxation stops, often at its first step in the second functional, once it is predicted to gain under 4 meV more in the first or 8 meV in the second, and that gain is counted. One that runs out of steps may have up to 50 meV left. The size correction (after Kumagai and Oba) uses a static permittivity of 8.6 to 18.9 by axis. Of three sites it is on the one that is lowest at a charge of +1, by 0.60 and 0.69 eV in PBEsol. Its other charges were started only there, and on another site its levels may differ. Of the five sites that O has, only three were calculated.", "The remaining notes are on the crystal's structure and ground state.", "The gap in r²SCAN is typically 20 to 30% too narrow, by our tests."], "caution": "Some of these results are doubtful; see the notes after them.", "values": {"host_band_gap_eV": 3.17, "stable_charges": [1, -1], "transition_levels": [{"charges": "+1/-1", "above_valence_band_eV": 2.6, "below_conduction_band_eV": 0.56}], "formation_energy_with_fermi_level_at_valence_band_top_eV": {"+1": -1.58, "-1": 3.63}, "formation_energy_with_fermi_level_in_mid_gap_eV": 0.01, "growth_for_these_energies": {"chemical_potentials_from_elements_at_0_K_eV": {"F": -2.38, "O": -0.6}, "in_equilibrium_with": ["solid Te₄O₉ from the Materials Project", "solid Te₂O₃F₂ from the Materials Project"]}}, "structure": {"cell": {"a": 5.411, "b": 4.73, "c": 8.029, "beta": 103.83}, "sites": [["Te", "2a", 0.1378, 0, 0.3785], ["Te", "2a", 0.2562, 0.3866, 0.0106], ["O", "2a", 0.0336, 0.6477, 0.0966], ["O", "2a", 0.1223, 0.3467, 0.4885], ["O", "2a", 0.1676, 0.5798, 0.7932], ["O", "2a", 0.333, 0.2078, 0.2238], ["O", "2a", 0.4692, 0.1464, 0.9085]], "relaxed_in": "r²SCAN", "starting_structure": "a measured one from the Crystallography Open Database"}, "ground_state": {"method": "r²SCAN", "program": "our DFT code", "energy_above_hull_meV_per_atom": 0, "magnetic_order": "none"}, "notes_on_the_results": {"notes": ["Aligned by the mean electrostatic potential, HSE06's valence-band top lies 0.56 eV below r²SCAN's, and its conduction-band bottom 0.25 eV above r²SCAN's, whose gap is 2.36 eV with the supercell's settings. These values leave out spin–orbit coupling, which hardly changes the ground state's gap. Unless it is said below, a deep level stays put while those edges move, so its depth changes by that edge's shift.", "The level (+1/−1) takes more than one electron at once (negative U), and there the charge 0 lies 0.48 eV higher by a hydrogen-like estimate.", "At a charge of +1, it has 1 Te at 1.97 Å, where O had 2 Te at 1.87 to 2.09 Å, and lies 0.3 Å off the site. At a charge of −1, it has 1 Te at 1.94 Å, where O had 2 Te at 1.87 to 2.09 Å, and lies 0.6 Å off the site, and one O atom has moved 0.7 Å off its site.", "By these energies the crystal can't form from O₂ at 1000 K and 1 bar (−1.10 eV for O), so the growth that needs the least of that gas is taken, whether or not it is the best.", "With the Fermi level less than 1.58 eV above the valence-band top its energy is below zero, so it would form until it had pushed the Fermi level back.", "Only the nearest neighbours are listed, so longer bonds may be left out. HSE06 often makes so wide a gap too narrow, by a few tenths of an eV or, in the widest, by over 2 eV, so levels may lie further from one edge or both than is given, and one just inside the true gap may be missed. The edges' error also passes into the formation energies of charged states, and of those with a shallow or localised carrier."]}, "run_times": {"this_property": ["Our DFT code, r²SCAN single point (14 atoms, 48 k-points): 6 s on 4 vCPUs (AMD EPYC).", "Our DFT code, HSE06 single point with band energies (14 atoms, 48 k-points, bands at 2 k-points): 53 s on 16 vCPUs (AMD EPYC).", "Our DFT code, r²SCAN single point with band energies (14 atoms, 90 k-points, bands at 4 k-points): 9 s on 4 vCPUs (AMD EPYC).", "Our DFT code, r²SCAN DFPT Γ-point phonons, permittivity and Born charges with their ground state (14 atoms, 80 k-points, 80-point k-mesh for the density and further k-points of its own for the field's response): 26 s on 16 vCPUs (AMD EPYC).", "pydefect, finite-size charge corrections, 10 runs: 2 s each on 4 vCPUs (AMD EPYC), summing to 20 s.", "Its runs, timed or not, include those on the perfect crystal, and any on an element, but not those behind its hull of competing phases."]}}